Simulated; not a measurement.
{"formula": "Sn3As2Te6", "space_group": "P-3", "property": "Bader charges", "method": {"name": "r²SCAN+rVV10, with Bader's analysis of the density", "program": "our DFT code", "known_error": "In our tests on over 100 crystals, our DFT code's and VASP's mean charges of an element differed by 0.01 e in the median, and by about 0.3 e at most, in perchlorates, where our DFT code's match a calculation with all the electrons."}, "notes": ["A Bader charge is not an oxidation state: in a salt it's usually smaller, and in an alloy it also counts how the atoms share the space.", "Our own script averages the atoms' charges, and gives any maximum of the density on a bond between two like atoms of a non-metal or metalloid to those atoms.", "Electrons between the atoms, as in an electride, count as an atom's unless the density has a maximum there.", "The values leave out spin–orbit coupling."], "values": {"mean_charges_e": {"Sn": 0.73, "As": 0.08, "Te": -0.39}, "mean_basin_volumes_Å3": {"Sn": 25.7, "As": 25.0, "Te": 39.3}}, "structure": {"cell": {"a": 7.722, "c": 7.027}, "sites": [["Sn", "1a", 0, 0, 0], ["Sn", "2d", "1/3", "2/3", 0.4104], ["As", "2d", "1/3", "2/3", 0.9313], ["Te", "6g", 0.0688, 0.3519, 0.7325]], "relaxed_in": "r²SCAN+rVV10", "starting_structure": "a calculated one from the Alexandria database"}, "ground_state": {"method": "r²SCAN+rVV10", "program": "our DFT code", "energy_above_hull_meV_per_atom": 105, "magnetic_order": "none"}, "notes_on_the_results": {"notes": ["The remaining notes are on the crystal's structure and ground state.", "Another structure of this formula, one built by analogy with a form of Ge₃As₂Te₆, in space group R-3m, lies 71 meV per atom below the crystal."]}, "run_times": {"this_property": ["Our DFT code, r²SCAN+rVV10 single point with Bader charges (11 atoms, 324 k-points): 17 s on 16 vCPUs (AMD EPYC)."]}}